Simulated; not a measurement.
{"formula": "ZnSe", "space_group": "F-43m", "property": "relaxed structure and ground state", "method": {"name": "r²SCAN0", "program": "dft", "in_general": "The crystal is relaxed with density functional theory in a plane-wave PAW code, using r²SCAN0, a hybrid of r²SCAN with a quarter of exact exchange, with spin. DFT starts from a learned potential's guess (PET-MAD or PET-OMat) where that lies near the starting structure, and from the starting structure too where the guess goes far. A few collinear magnetic orders are tried wherever a moment survives, and the relaxation keeps the starting symmetry unless such an order lowers it. All this is at 0 K, for perfectly ordered crystals, without zero-point energy, spin–orbit coupling, a Hubbard U or long-range dispersion forces. Here r²SCAN relaxes each crystal first and searches its magnetic orders. r²SCAN0 then relaxes it again on a coarser k-mesh, and its energy is corrected to the usual mesh by the change that r²SCAN shows between the two. In HSE06, where we tested it, that leaves an error of about 2 meV per atom in an insulator, and up to 20 in a metal. Where both functionals give a crystal no moments and a gap of over 0.15 eV, and r²SCAN shows that the coarser mesh displaces its structure, that is corrected in the same way."}, "values": {"volume_Å3_per_atom": 22.71, "density_g_per_cm3": 5.28, "formation_energy_eV_per_atom": -0.98, "band_gap_eV": 3.41, "least_direct_gap_eV": 3.41, "magnetic_order": "none"}, "structure": {"cell": {"a": 5.664}, "sites": [["Zn", "4a", 0, 0, 0], ["Se", "4c", 0.25, 0.25, 0.25]], "relaxed_in": "r²SCAN0", "starting_structure": "a measured one from the Crystallography Open Database", "before_relaxation": {"space_group": "F-43m", "cell": {"a": 5.668}, "sites": [["Zn", "4a", 0, 0, 0], ["Se", "4c", 0.25, 0.25, 0.25]]}}, "measured": ["Measured at an unlisted temperature: a = 5.668 Å (Wyckoff, Crystal Structures, volume 1, 1963; COD 9008857). The relaxed volume is 0.2% smaller."], "notes_on_the_results": {"notes": ["Relaxed ZnSe: space group F-43m, 2 atoms in the primitive cell, 22.71 Å³ per atom, 5.28 g/cm³", "Neighbours: Zn has 4 Se at 2.45 Å [ZnSe₄ tetrahedron]. Se has 4 Zn at 2.45 Å.", "Formation energy: −0.980 eV per atom, from hcp Zn (space group P6_3/mmc) and trigonal Se (space group P3_121).", "Magnetism: no moments.", "r²SCAN had relaxed the crystal to 22.74 Å³ per atom.", "Band gap (r²SCAN0): 3.41 eV, direct, at Γ. On this structure r²SCAN's gap is 1.87 eV, and direct."]}, "run_times": {"this_calculation": ["r²SCAN single point, 4 runs (2 atoms): from 1 s (9×9×9 k-mesh) to 5 s (5×5×5 k-mesh) on 4 vCPUs (Intel Xeon), summing to 12 s.", "r²SCAN relaxation (2 atoms, 6×6×6 k-mesh, 3 steps): 3 s on 4 vCPUs (Intel Xeon).", "r²SCAN0 relaxation (2 atoms, 5×5×5 k-mesh, 3 steps): 25 s on 16 vCPUs (Intel Xeon).", "r²SCAN single point with band energies, 2 runs (2 atoms, 6×6×6 k-mesh): 1 s (bands at 2 k-points) and 2 s (bands at 51 k-points) on 4 vCPUs (Intel Xeon).", "r²SCAN0 single point (2 atoms, 6×6×6 k-mesh): 3 s on 16 vCPUs (Intel Xeon).", "Together these used 8.7 vCPU-minutes."]}}